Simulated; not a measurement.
{"fragment": "F", "formula": "F", "covered_by": "F*, 12 in the cell, or 11.7 a nm²", "face": "IrAl(110)", "about": "Part of a network of reactions for the thermal atomic layer deposition of IrAl on itself. The slab was cut from the crystal at rev-vdW-DF2's lattice (a = 3.006 Å), and is 6.5 Å thick, with its lowest 50% of atoms held and Al and Ir outermost. In rev-vdW-DF2 it had the lowest surface energy, by only 1 to 3%, of 8 endings of 5 low-index faces that aren't polar, each in its smallest cell, at chemical potentials midway between those of the film's equilibria with its two neighbouring solids. In rev-vdW-DF2's tests of this slab with Cl, CO and an adatom, a finer k-mesh than the energies' moved an energy of adsorption by up to 0.04 eV (2.2%), a wider cell (where the site was the same) by 0.02 eV (1.0%), and more held layers by 0.08 eV (4.1%), where the percentages are of those energies' mean size.", "method": "Plane-wave PAW DFT in our DFT code. rev-vdW-DF2 made the structures and vibrations, from starts that learned potentials proposed, and r²SCAN+rVV10, optB88-vdW and RPBE are single points on those structures. optB88-vdW is close kin to rev-vdW-DF2, so their agreement shows little. RPBE has no dispersion, so it binds large fragments too weakly, to the slab and to each other. A star marks what is adsorbed. Energies are electronic, with no zero-point energy unless they say so. PET-MAD ran with D3 dispersion. The slab is Al32Ir32, with its lowest 32 atoms held, in a cell of 1.02 nm² by 22.5 Å, with a dipole correction. Its k-mesh is 2×2 shifted for structures and 3×3 for energies, which are extrapolated from a Gaussian smearing of 0.2 eV. Each energy had a search for lower electronic states. rev-vdW-DF2's also tested for a magnet, and the other methods have spin only where it found one. In a bond or a structure the slab's atoms are marked (s) and the layer's (l), and z is from the slab's highest atom under the layer alone. Atoms count as bonded within 1.22 times the sum of their covalent radii plus 0.1 Å, and hollows of different stacking aren't told apart. Wavenumbers are with the slab held still, so by the reduced mass the stretch of a bond to one of its atoms is too low, by up to about half where that atom is much the lighter. The layer is held still too, so the stretch of a heavy atom's bond to one of its light atoms can be several times too low. The layer's copies are spectators, and whatever the equation names is added to them. Every structure has that same count, which stay whole on the slab but are arranged anew, and its energy is taken against the layer alone, as its own search arranged it, which needn't be the lowest way. What is added can squeeze the spectators into the rest of a small cell, which can cost more than on a wide face at this coverage. Only a metal atom that is added, bare or in a complex, may bond to spectators, and not if one of its ligands is their like. Any other bond to one counts as another species, and so as another step. Whether such a layer would form, or last at a process's temperature, isn't tested here.", "the_layer_alone_in_rev-vdW-DF2": {"copies_by_their_bonds": {"F to 1 Al": 4, "F to 1 Al and 1 Ir": 4, "F to 2 Al": 3, "F to 2 Al and 1 Ir": 1}, "it_rebuilds_the_face": "It moves atoms of the slab by up to about 1.8 Å."}, "known_errors": ["Against 9 binding energies of H, O and small molecules on Ru, Rh and Ir, derived from measurements, the mean absolute error was 0.33 eV (29% of the mean size) in rev-vdW-DF2, 0.49 (43%) in r²SCAN+rVV10, 0.33 (29%) in optB88-vdW and 0.29 (25%) in RPBE. In rev-vdW-DF2, all of them were too strong. RPBE's error is mostly that of NH₃ and two alkanes, which it binds too weakly or not at all. In rev-vdW-DF2, 7 differences between them of over 0.2 eV (0.61 on average) were 25% off, and 100% had the right sign. So rev-vdW-DF2 missed our pass mark (0.2 eV and 25%, with differences under 50% off and 85% right in sign). Trends between faces are barely tested. No measured case had a halogen, a precursor or a large ligand, or was on Mo or a compound.", "That check is of clean faces. Among spectators only two values were checked, water's binding among O on Ru and CO's barrier to burning among O on Rh (with 0.44 of a layer, against the measured 0.5), and the mean absolute error was 0.18 eV (20% of the mean size) in rev-vdW-DF2, 0.33 (37%) in r²SCAN+rVV10, 0.18 (21%) in optB88-vdW and 0.27 (30%) in RPBE. These are too few for a pass.", "A lower arrangement may exist. A fragment that is no step's reactant has seldom had such a start.", "Of 161 random states and tops on covered faces, a search twice as long from another seed found one lower by over 0.1 eV for 29 (18%), by 1.12 eV at most, and only a higher one for 25. It found one for 1 of the 2 that had none.", "In 14 random cases with no spin in the narrower cells, VASP's r²SCAN+rVV10 gave the saddles' heights over their two ends within 0.008 eV of this program's on average (1.0% of their mean size), and 0.04 eV at worst."], "search": "The learned potential PET-MAD relaxed 128 starts, and then 64 changes to the lowest. Some were set aside, as one of the slab's atoms left its site (6 starts). Another learned potential relaxed the lowest again. DFT relaxed 5 of the proposed structures.", "reaction": "F(g) → F*", "its_energy_eV": {"covered": {"rev-vdW-DF2": -4.49, "r²SCAN+rVV10": -4.56, "optB88-vdW": -4.52, "RPBE": -3.84, "range": "0.72 eV, 17% of their mean size (0.07 eV without RPBE)", "signs": "agree"}, "clean": {"rev-vdW-DF2": -4.53, "r²SCAN+rVV10": -4.27, "optB88-vdW": -4.59, "RPBE": -4.11}}, "rise_from_the_clean_face_eV": {"rev-vdW-DF2": 0.04, "r²SCAN+rVV10": -0.28, "optB88-vdW": 0.07, "RPBE": 0.27, "range": "0.55 eV, 333% of their mean size (0.35 eV without RPBE)", "signs": "differ"}, "in_rev-vdW-DF2": {"bonded": "F to 2 Al", "bonded_on_the_clean_face": "F to 1 Al", "bonds_to_the_slab_Å": {"F1–Al(s)": [1.83, 1.89]}, "bader_charge_e": -0.9, "work_function_eV": {"the_layer_alone": 7.0, "with_it": 6.97}, "wavenumbers_cm-1": "160 352 403", "to_the_nearest_spectators_Å": ["F1–F(l) 2.59", "F1–F(l) 2.64", "F1–F(l) 2.85"], "structure_Å": "F1 0.00 0.00 0.19; Al(s) -0.81 -0.52 -1.43; Al(s) 0.10 1.82 0.00; F(l) -1.57 -1.99 -0.32; F(l) 1.82 1.87 -0.19; F(l) -0.41 2.56 1.38"}, "doubts": ["Some of these results are doubtful; see the notes after them."], "notes_on_the_results": {"doubts": ["F*, with the layer, moves an atom of the slab by about 1.93 Å, so it doesn't simply lie on the face as that was cut.", "In rev-vdW-DF2 2 of 5 starts of F* didn't stay as they were. The lowest of those moved an atom of the surface by 2.4 Å, 0.20 eV below the given state, which may be short-lived."]}, "run_times": ["a search for a fragment's layers with the learned potential PET-MAD (84 atoms): 1,885 s on 16 vCPUs (AMD EPYC).", "anneals by molecular dynamics, and relaxations with a learned potential, and not DFT (76 atoms): 92 s on one shared H100.", "relaxations with a learned potential, and not DFT, 2 runs (76 to 77 atoms): 2 to 3 s each on one shared H100.", "rev-vdW-DF2 relaxation of a slab in our DFT code, 10 runs (76 to 77 atoms): 40 to 291 s each on 16 vCPUs (AMD EPYC, Intel Xeon).", "rev-vdW-DF2 single point on a slab in our DFT code, with a search for lower electronic states, 5 runs (76 to 77 atoms): 18 to 257 s each on 16 vCPUs (AMD EPYC).", "a search for a fragment's poses with the learned potential PET-MAD (65 atoms): 33 s on 16 vCPUs (AMD EPYC).", "a search for a fragment's poses among spectators with the learned potential PET-MAD (77 atoms): 624 s on 16 vCPUs (AMD EPYC).", "r²SCAN+rVV10 single point on a slab in our DFT code, with a search for lower electronic states, 3 runs (76 to 77 atoms): 125 to 325 s each on 16 vCPUs (AMD EPYC, Intel Xeon).", "optB88-vdW single point on a slab in our DFT code, with a search for lower electronic states, 3 runs (76 to 77 atoms): 50 to 113 s each on 16 vCPUs (AMD EPYC, Intel Xeon).", "RPBE single point on a slab in our DFT code, with a search for lower electronic states, 3 runs (76 to 77 atoms): 21 to 39 s each on 16 vCPUs (AMD EPYC).", "rev-vdW-DF2 force constants of an adsorbate by finite differences in our DFT code (77 atoms): 68 s on 16 vCPUs (AMD EPYC)."]}